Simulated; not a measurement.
{"formula": "SiP2O7", "space_group": "P2_1/c", "property": "effective masses", "method": {"name": "r²SCAN without spin–orbit coupling or phonons, as the bare bands' conductivity masses, averaged over each edge's carriers at 300 K", "program": "The DFT code and BoltzTraP2 26.3.1"}, "notes": ["A carrier's mass is the harmonic mean over directions.", "The distance to the next band is the least at one k-point, among the states within 0.1 eV of the edge.", "Values are capped at 50 mₑ. A heavier mass is only rough, and the interpolation's noise can make it far too light.", "The remaining notes are on the crystal's structure and ground state.", "The gap in r²SCAN is typically 20 to 30% too narrow, by our tests."], "caution": "Some of these results are doubtful; see the notes after them.", "structure": {"cell": {"a": 4.729, "b": 12.032, "c": 9.08, "beta": 122.56}, "sites": [["Si", "4e", 0.0681, 0.1494, 0.3467], ["P", "4e", 0.3307, 0.6974, 0.5525], ["P", "4e", 0.5051, 0.5182, 0.804], ["O", "4e", 0.046, 0.7372, 0.5697], ["O", "4e", 0.1805, 0.0361, 0.2621], ["O", "4e", 0.2187, 0.5646, 0.1421], ["O", "4e", 0.2433, 0.6874, 0.3672], ["O", "4e", 0.3516, 0.2363, 0.3359], ["O", "4e", 0.3876, 0.1108, 0.5631], ["O", "4e", 0.4169, 0.5731, 0.6256]], "relaxed_in": "r²SCAN", "starting_structure": "a measured one from the Crystallography Open Database"}, "values": {"electron_mass_mₑ": 0.54, "electron_masses_by_direction_mₑ": {"along b": 0.51, "at 5° from the normal to the ab plane": 0.54, "at 5° from a": 0.56}, "electron_density_of_states_mass_mₑ": 0.53, "effective_density_of_conduction_states_at_300_K_per_cm3": 9.7e+18, "conduction_bottom_at": "Γ", "distance_to_the_next_conduction_band_eV": 0.96, "hole_mass_mₑ": 8.3, "hole_masses_by_direction_mₑ": {"along a": 3.1, "along b": 45, "normal to the ab plane": "over 50"}, "hole_density_of_states_mass_mₑ": 11, "effective_density_of_valence_states_at_300_K_per_cm3": 8.9e+20, "valence_top_at": "Γ", "distance_to_the_next_valence_band_eV": 0.0}, "ground_state": {"method": "r²SCAN", "program": "dft", "energy_above_hull_meV_per_atom": 0, "magnetic_order": "none"}, "notes_on_the_results": {"notes": ["Holes, whose edge lies at Γ: 3.07 mₑ along a, 45.1 along b and 84 normal to the ab plane, with a harmonic mean of 8.35. Their density-of-states mass, with all bands and valleys, is 10.8 mₑ. At the edge's own wavevector, the next band lies 0.04 eV lower. Among the states within 0.1 eV of the edge, that vertical distance falls to zero."], "on_the_method": {"known_error": "We have no test on bands as narrow as its holes', whose masses depend strongly on the functional, and whose real carriers often hop as small polarons, while in our tests the electrons' masses of 12 semiconductors were 8% off HSE06's."}}, "run_times": {"this_property": ["r²SCAN single point with band energies, 5 runs (40 atoms, 24 k-points): from 52 s (bands at 48 k-points) to 72 s (bands at 174 k-points) on 16 vCPUs, summing to 5.1 min.", "BoltzTraP2, band interpolation and Boltzmann transport (40 atoms, 9 bands, 375 irreducible k-points): 4 s on 4 vCPUs (AMD EPYC).", "Together these used 82 vCPU-minutes."]}}